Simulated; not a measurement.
{"formula": "Fe2TiAl", "space_group": "Fm-3m", "property": "a calculation that gave no result", "of": {"calculation": "harmonic phonons", "settings": {"functional": "r2SCAN", "listed": true, "wide": true}}, "method": {"name": "harmonic phonons, for the crystal as relaxed in r²SCAN", "program": "dft"}, "notes": ["The remaining notes are on the crystal's structure and ground state.", "r²SCAN puts the magnetic metals Cr, Fe and Co too low in energy beside many of their compounds, so one that has been made can seem unstable, most of all where that element is among its competing phases.", "r²SCAN can give a metal moments that are too large, or that the real one lacks, and can choose the wrong order."], "caution": "Some of these results are doubtful; see the notes after them.", "structure": {"cell": {"a": 5.828}, "sites": [["Fe", "8c", 0.25, 0.25, 0.25], ["Ti", "4a", 0, 0, 0], ["Al", "4b", 0.5, 0.5, 0.5]], "relaxed_in": "r²SCAN", "starting_structure": "a calculated one from the Materials Project"}, "ground_state": {"method": "r²SCAN", "program": "dft", "energy_above_hull_meV_per_atom": 40, "magnetic_order": "ferrimagnetic"}, "notes_on_the_results": {"notes": ["Those differ slightly, which adds to the error of any difference between the runs, and can by itself fail a check.", "It was stopped before it finished.", "The remaining notes are on the crystal's structure and ground state.", "In its magnetic order, a distortion strains the crystal by up to 0.9% and shifts atoms by up to 0.07 Å, which is averaged out in the structure that is given."]}, "run_times": {"this_calculation": ["r²SCAN single point, 70 runs (spin-polarised): from 26 s (16 atoms, 384 k-points) to 15 min (32 atoms, 192 k-points) on 16 vCPUs (AMD EPYC), summing to 5.3 h.", "r²SCAN single point, 23 runs (64 atoms, 96 k-points, spin-polarised): 2.5 to 3.5 h each on 16 vCPUs (AMD EPYC), summing to 70 h.", "Together these used 1197 vCPU-hours."]}}